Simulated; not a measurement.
{"material": "TiSi on c-BN(110)", "family": "contacts to nitride semiconductors", "design": {"semiconductor": "c-BN", "face": "(110)", "contact": "TiSi"}, "name": "TiSi on c-BN(110)", "semiconductor": "c-BN", "semiconductor_face": "(110)", "contact": "TiSi", "contact_structure": "FeB type", "contact_space_group": "Pnma", "spin": "none, so any magnetic order is left out", "terminating_element": null, "segregated_element": null, "method": "Periodic cells of alternating semiconductor and contact, each with two interfaces and its own orientation of the contact, which takes the strain. The learned potential PET-MAD chose each cell's endings and arrangement. Our DFT code then relaxed all but the semiconductor's middle in r²SCAN (PAW, 480 eV). A barrier joins r²SCAN's Fermi level to the bulk's HSE06 band edges through the electrostatic potential in that middle, with spin–orbit coupling in the valence edge. It and the interface energy are means of the cell's two interfaces. The interface energy is against the bulk semiconductor and the strained contact, whose strain energy is the learned potential's, at the chemical potentials given, which are in the middle of any range that is left free, and against the pure element for any added atoms. That with no reservoir has each cell at the potentials that favour it least, of those that the two crystals allow. A relaxation has settled once its forces are under 0.12 eV/Å and the next step promises under 0.03 eV, or once they are under 0.35 eV/Å and two steps have gained under 0.03 eV.", "check_against_measurements": {"summary": "This method failed its comparison with measurements on such contacts. Against published electron barriers of 13 contacts on GaN and AlN, it was 1.16 eV off (root mean square), though studies of n-type and p-type layers differ by more than that among themselves. Within one study, the difference between two contacts was 1.00 eV off, which is worse than the 0.42 eV of predicting none. AlGaN₂, BN, most compounds and interface energies are unchecked. That comparison came before the search was made to favour stoichiometric faces, and a rerun of most of its cases was still worse than predicting none. The calculated gaps of GaN and AlN are 3.15 and 5.61 eV, against a measured 3.43 (Liu et al., MRS Proceedings) and 6.02 (Physical Review B 82, 075208, 2010). So these values are this method's, and aren't known to be a real contact's.", "properties": {}}, "notes": ["with one cell, the barrier is that of the arrangement found, and another search could give a different one", "every interface is clean and at 0 K; the search lets the outer 3 to 4 Å of each crystal mix, which for a reactive metal can take up most or all of the contact, as that may be only 11 Å thick", "the search is short and can miss the lowest arrangement, and the barriers have no image lowering or band bending", "the k-mesh is shifted to leave out the zone's centre, so states at a band's very edge aren't sampled; a negative barrier means that the Fermi level lies in the band, and its size is rough", "VASP supplied the band edges' small steps from the k-mesh to the true extrema, and the spin–orbit shift", "in choosing the cells, any more or less N than a stoichiometric face has was priced at whichever end of the semiconductor's range of chemical potentials favours it least"], "electron_barrier_eV": 3.31, "hole_barrier_eV": 2.47, "hse06_band_gap_eV": 5.78, "interface_energy_J_per_m2": 2.9, "interface_energy_with_no_reservoir_J_per_m2": 3.88, "values_are": "means over the cells", "cells_without_a_result": 0, "barrier_standard_error_eV": 0.27, "barrier_standard_error_is": "from the 0.27 eV by which such a contact's cells usually scatter", "chemical_potentials_against_the_elements_eV": {"B": -1.32, "N": -1.32, "Ti": -0.8, "Si": -0.8}, "cells": [{"contact_face": "(100)", "contact_strains_percent": [2.4, -0.5], "area_angstrom2": 36.9, "formula": "B58N59Si20Ti24", "electron_barrier_eV": 3.31, "hole_barrier_eV": 2.47, "interface_energy_J_per_m2": 2.9, "rough_electron_barriers_at_the_semiconductors_upper_and_lower_faces_from_the_field_in_its_middle_eV": [3.2, 3.42], "k_mesh": [4, 4, 1], "largest_force_eV_per_angstrom": 0.252, "relaxation_settled": true, "thickest_mixed_layer_angstrom": 0.0, "contact_atoms": 44, "contact_atoms_over_3.6_angstrom_from_the_semiconductors": 30, "structure_from_the_learned_potential": {"lattice_angstrom": [[5.11, 3.613, 0.0], [-5.11, 3.613, 0.0], [-0.097, 0.807, 37.336]], "species": ["Ti", "Ti", "Si", "Si", "Si", "Si", "Ti", "Ti", "Ti", "Ti", "N", "N", "N", "B", "B", "B", "N", "N", "B", "B", "N", "N", "B", "B", "B", "N", "B", "N", "N", "N", "B", "B", "N", "N", "B", "B", "N", "N", "B", "N", "N", "N", "N", "B", "B", "B", "B", "N", "N", "N", "N", "B", "B", "B", "B", "N", "N", "N", "N", "B", "B", "B", "B", "N", "N", "N", "N", "B", "B", "B", "B", "N", "N", "N", "N", "B", "B", "B", "B", "N", "N", "N", "N", "B", "B", "B", "B", "B", "N", "B", "N", "B", "B", "N", "N", "N", "N", "B", "N", "B", "N", "B", "B", "B", "B", "N", "B", "N", "B", "N", "N", "B", "B", "N", "N", "N", "N", "B", "B", "B", "B", "B", "B", "N", "N", "N", "N", "Ti", "Ti", "Ti", "Ti", "Si", "Si", "Si", "Si", "Ti", "Ti", "Ti", "Ti", "Si", "Si", "Si", "Si", "Ti", "Ti", "Ti", "Ti", "Si", "Si", "Si", "Si", "Ti", "Ti", "Ti", "Ti", "Si", "Si", "Si", "Si", "Ti", "Ti"], "cartesian_positions_angstrom": [[-1.166, 3.371, -12.42], [3.951, 3.365, -12.391], [1.275, 3.351, -11.542], [-3.848, 3.379, -11.498], [2.73, 5.187, -11.046], [-2.315, 5.173, -10.969], [0.106, 5.057, -10.064], [0.08, 1.569, -10.015], [2.574, 3.393, -9.094], [-2.436, 3.371, -9.081], [-1.198, 1.001, -8.321], [1.213, 0.916, -8.312], [1.075, 4.575, -8.312], [0.103, 3.489, -8.306], [-0.031, 0.106, -8.168], [1.275, 5.404, -7.041], [-2.557, 2.667, -7.042], [2.561, 2.64, -7.038], [1.292, 1.774, -7.023], [-1.291, 1.82, -7.028], [-0.024, 6.315, -7.006], [0.0, 2.708, -6.995], [-1.295, 5.565, -6.802], [-2.565, 3.585, -5.786], [2.552, 3.62, -5.758], [-1.271, 4.504, -5.767], [0.014, 3.61, -5.739], [1.274, 4.51, -5.751], [1.268, 0.882, -5.743], [-1.28, 0.903, -5.748], [-0.008, 0.021, -5.703], [1.281, 1.801, -4.471], [2.555, 2.707, -4.479], [-2.554, 2.71, -4.474], [1.284, 5.418, -4.469], [-1.276, 1.81, -4.469], [0.006, 2.709, -4.473], [-0.003, 6.318, -4.466], [-1.28, 5.427, -4.445], [1.278, 4.517, -3.194], [-1.278, 4.517, -3.194], [-1.278, 0.903, -3.194], [1.278, 0.903, -3.194], [-2.555, 3.613, -3.194], [0.0, 0.0, -3.194], [0.0, 3.613, -3.194], [2.555, 3.613, -3.194], [-2.555, 2.71, -1.916], [0.0, 6.323, -1.916], [0.0, 2.71, -1.916], [2.555, 2.71, -1.916], [-1.278, 5.42, -1.916], [1.278, 1.807, -1.916], [1.278, 5.42, -1.916], [-1.278, 1.807, -1.916], [-1.278, 4.517, -0.639], [1.278, 0.903, -0.639], [1.278, 4.517, -0.639], [-1.278, 0.903, -0.639], [-5.11, 3.613, -0.639], [2.555, 3.613, -0.639], [-2.555, 3.613, -0.639], [0.0, 3.613, -0.639], [0.0, 6.323, 0.639], [2.555, 2.71, 0.639], [-2.555, 2.71, 0.639], [0.0, 2.71, 0.639], [1.278, 1.807, 0.639], [-1.278, 1.807, 0.639], [-1.278, 5.42, 0.639], [1.278, 5.42, 0.639], [1.278, 0.903, 1.916], [-1.278, 0.903, 1.916], [-1.278, 4.517, 1.916], [1.278, 4.517, 1.916], [2.555, 3.613, 1.916], [0.0, 3.613, 1.916], [-5.11, 3.613, 1.916], [-2.555, 3.613, 1.916], [2.555, 2.71, 3.194], [0.0, 2.71, 3.194], [0.0, 6.323, 3.194], [-2.555, 2.71, 3.194], [-1.278, 1.807, 3.194], [1.278, 5.42, 3.194], [1.278, 1.807, 3.194], [-1.278, 5.42, 3.194], [0.0, 0.0, 4.467], [-1.278, 0.9, 4.469], [-2.556, 3.615, 4.462], [1.275, 4.51, 4.469], [2.556, 3.612, 4.466], [-0.002, 3.61, 4.464], [-1.278, 4.512, 4.472], [1.276, 0.901, 4.468], [-2.552, 2.718, 5.742], [0.011, 6.324, 5.745], [1.282, 1.81, 5.734], [2.559, 2.712, 5.745], [1.288, 5.421, 5.734], [0.003, 2.712, 5.745], [-1.275, 1.812, 5.739], [-1.269, 5.426, 5.739], [-2.547, 3.613, 7.008], [0.004, -0.004, 7.01], [1.281, 0.904, 7.019], [2.563, 3.609, 7.009], [1.282, 4.513, 7.016], [0.002, 3.611, 7.008], [-1.272, 4.515, 7.023], [-1.274, 0.901, 7.025], [1.283, 5.41, 8.274], [1.283, 1.802, 8.275], [-2.55, 2.696, 8.297], [0.003, 2.696, 8.298], [0.002, 6.307, 8.302], [2.562, 2.699, 8.3], [-1.274, 1.818, 8.316], [-1.276, 5.422, 8.323], [-2.539, 3.694, 9.522], [-0.017, 3.701, 9.518], [-0.017, 0.086, 9.522], [2.572, 3.7, 9.521], [1.278, 4.515, 9.559], [1.279, 0.899, 9.556], [-1.28, 4.497, 9.57], [-1.276, 0.891, 9.564], [1.269, 6.052, 11.01], [1.268, 2.439, 11.008], [-1.258, 4.063, 11.639], [3.852, 4.062, 11.636], [-3.934, 4.194, 12.778], [1.176, 4.193, 12.778], [-2.382, 2.347, 13.212], [2.727, 2.348, 13.211], [0.022, 5.986, 14.142], [0.022, 2.372, 14.143], [2.603, 4.171, 15.104], [-2.507, 4.171, 15.104], [0.125, 4.177, 15.965], [0.125, 0.564, 15.964], [-1.342, 2.369, 16.56], [-1.342, 5.982, 16.56], [1.303, 5.982, 17.394], [1.303, 2.368, 17.394], [3.851, 4.173, 18.393], [-1.259, 4.174, 18.393], [1.21, 4.176, 19.232], [-3.9, 4.176, 19.233], [-2.434, 2.369, 19.833], [2.676, 2.369, 19.834], [0.035, 5.981, 20.678], [0.034, 2.368, 20.676], [2.585, 4.175, 21.668], [-2.522, 4.173, 21.67], [0.121, 4.174, 22.513], [0.121, 0.564, 22.509], [-1.346, 2.365, 23.104], [-1.346, 5.987, 23.098], [1.288, 5.991, 23.958], [1.297, 2.359, 23.956]]}, "structure_relaxed_in_r2scan": {"lattice_angstrom": [[5.11, 3.613, 0.0], [-5.11, 3.613, 0.0], [-0.079, 0.862, 37.133]], "species": ["Ti", "Ti", "Si", "Si", "Si", "Si", "Ti", "Ti", "Ti", "Ti", "N", "N", "N", "B", "B", "B", "N", "N", "B", "B", "N", "N", "B", "B", "B", "N", "B", "N", "N", "N", "B", "B", "N", "N", "B", "B", "N", "N", "B", "N", "N", "N", "N", "B", "B", "B", "B", "N", "N", "N", "N", "B", "B", "B", "B", "N", "N", "N", "N", "B", "B", "B", "B", "N", "N", "N", "N", "B", "B", "B", "B", "N", "N", "N", "N", "B", "B", "B", "B", "N", "N", "N", "N", "B", "B", "B", "B", "B", "N", "B", "N", "B", "B", "N", "N", "N", "N", "B", "N", "B", "N", "B", "B", "B", "B", "N", "B", "N", "B", "N", "N", "B", "B", "N", "N", "N", "N", "B", "B", "B", "B", "B", "B", "N", "N", "N", "N", "Ti", "Ti", "Ti", "Ti", "Si", "Si", "Si", "Si", "Ti", "Ti", "Ti", "Ti", "Si", "Si", "Si", "Si", "Ti", "Ti", "Ti", "Ti", "Si", "Si", "Si", "Si", "Ti", "Ti", "Ti", "Ti", "Si", "Si", "Si", "Si", "Ti", "Ti"], "cartesian_positions_angstrom": [[-1.166, 3.341, -12.354], [3.941, 3.337, -12.35], [1.259, 3.291, -11.482], [-3.839, 3.32, -11.495], [2.73, 5.154, -11.025], [-2.327, 5.154, -10.965], [0.104, 5.054, -10.009], [0.078, 1.411, -10.052], [2.604, 3.366, -9.026], [-2.417, 3.388, -9.029], [-1.185, 1.008, -8.326], [1.231, 0.976, -8.319], [1.092, 4.56, -8.291], [-0.048, 3.647, -8.21], [0.005, 0.065, -8.223], [1.279, 5.424, -7.03], [-2.55, 2.678, -7.028], [2.566, 2.668, -7.012], [1.29, 1.812, -7.04], [-1.286, 1.822, -7.03], [-0.006, 6.333, -7.001], [-0.013, 2.732, -6.997], [-1.284, 5.528, -6.89], [-2.566, 3.602, -5.787], [2.552, 3.622, -5.759], [-1.276, 4.511, -5.764], [0.007, 3.618, -5.732], [1.273, 4.514, -5.746], [1.273, 0.904, -5.747], [-1.277, 0.896, -5.747], [0.004, 0.02, -5.722], [1.278, 1.808, -4.471], [2.557, 2.708, -4.466], [-2.555, 2.712, -4.473], [1.282, 5.42, -4.472], [-1.283, 1.805, -4.476], [-0.004, 2.709, -4.466], [-0.002, 6.321, -4.464], [-1.281, 5.426, -4.457], [1.278, 4.517, -3.194], [-1.278, 4.517, -3.194], [-1.278, 0.903, -3.194], [1.278, 0.903, -3.194], [-2.555, 3.613, -3.194], [0.0, 0.0, -3.194], [0.0, 3.613, -3.194], [2.555, 3.613, -3.194], [-2.555, 2.71, -1.916], [0.0, 6.323, -1.916], [0.0, 2.71, -1.916], [2.555, 2.71, -1.916], [-1.278, 5.42, -1.916], [1.278, 1.807, -1.916], [1.278, 5.42, -1.916], [-1.278, 1.807, -1.916], [-1.278, 4.517, -0.639], [1.278, 0.903, -0.639], [1.278, 4.517, -0.639], [-1.278, 0.903, -0.639], [-5.11, 3.613, -0.639], [2.555, 3.613, -0.639], [-2.555, 3.613, -0.639], [0.0, 3.613, -0.639], [0.0, 6.323, 0.639], [2.555, 2.71, 0.639], [-2.555, 2.71, 0.639], [0.0, 2.71, 0.639], [1.278, 1.807, 0.639], [-1.278, 1.807, 0.639], [-1.278, 5.42, 0.639], [1.278, 5.42, 0.639], [1.278, 0.903, 1.916], [-1.278, 0.903, 1.916], [-1.278, 4.517, 1.916], [1.278, 4.517, 1.916], [2.555, 3.613, 1.916], [0.0, 3.613, 1.916], [-5.11, 3.613, 1.916], [-2.555, 3.613, 1.916], [2.555, 2.71, 3.194], [0.0, 2.71, 3.194], [0.0, 6.323, 3.194], [-2.555, 2.71, 3.194], [-1.278, 1.807, 3.194], [1.278, 5.42, 3.194], [1.278, 1.807, 3.194], [-1.278, 5.42, 3.194], [0.0, 0.005, 4.466], [-1.28, 0.904, 4.471], [-2.553, 3.616, 4.469], [1.276, 4.52, 4.47], [2.553, 3.615, 4.47], [-0.002, 3.616, 4.469], [-1.278, 4.521, 4.473], [1.28, 0.908, 4.471], [-2.558, 2.712, 5.749], [-0.002, 6.331, 5.747], [1.278, 1.815, 5.741], [2.558, 2.715, 5.752], [1.274, 5.425, 5.742], [-0.002, 2.714, 5.751], [-1.279, 1.811, 5.747], [-1.276, 5.424, 5.752], [-2.555, 3.62, 7.023], [-0.006, 0.005, 7.027], [1.274, 0.907, 7.008], [2.561, 3.623, 7.026], [1.278, 4.519, 7.01], [-0.004, 3.622, 7.025], [-1.281, 4.52, 7.029], [-1.276, 0.912, 7.027], [1.281, 5.418, 8.279], [1.28, 1.804, 8.278], [-2.552, 2.703, 8.312], [0.002, 2.701, 8.311], [0.001, 6.312, 8.314], [2.558, 2.703, 8.312], [-1.275, 1.826, 8.334], [-1.276, 5.438, 8.334], [-2.521, 3.703, 9.531], [-0.032, 3.7, 9.531], [-0.032, 0.087, 9.531], [2.59, 3.703, 9.531], [1.279, 4.497, 9.536], [1.278, 0.884, 9.537], [-1.276, 4.513, 9.568], [-1.276, 0.9, 9.568], [1.281, 6.053, 10.947], [1.28, 2.44, 10.947], [-1.246, 4.123, 11.658], [3.864, 4.123, 11.658], [-3.931, 4.212, 12.75], [1.179, 4.212, 12.75], [-2.407, 2.374, 13.192], [2.703, 2.374, 13.192], [0.009, 6.002, 14.087], [0.009, 2.389, 14.087], [2.578, 4.188, 15.098], [-2.532, 4.188, 15.098], [0.114, 4.192, 15.914], [0.114, 0.579, 15.914], [-1.341, 2.388, 16.506], [-1.341, 6.001, 16.506], [1.31, 5.999, 17.306], [1.311, 2.386, 17.305], [3.864, 4.193, 18.344], [-1.246, 4.192, 18.344], [1.217, 4.192, 19.144], [-3.893, 4.192, 19.143], [-2.446, 2.387, 19.739], [2.664, 2.387, 19.738], [0.021, 5.999, 20.538], [0.02, 2.383, 20.536], [2.572, 4.193, 21.581], [-2.538, 4.195, 21.579], [0.109, 4.188, 22.371], [0.11, 0.579, 22.373], [-1.337, 2.386, 22.962], [-1.333, 6.002, 22.96], [1.296, 5.99, 23.772], [1.306, 2.377, 23.759]]}}], "notes_on_the_results": {"notes": ["the search could add or remove atoms at the chemical potentials given, as if from a reservoir, and the interface energy includes what that gained; had the two crystals been their only source, with pure elements left over, the same cells would give 3.88 J/m², or less if those elements reacted in turn"]}, "run_times": ["structure search with the learned potential PET-MAD, 3 runs (161 to 233 atoms): 617 to 1,435 s each on 16 vCPUs (AMD EPYC, Intel Xeon).", "r²SCAN relaxation in our DFT code (161 atoms): 190 s on 16 vCPUs (AMD EPYC).", "r²SCAN single point in our DFT code (161 atoms): 381 s on 16 vCPUs (Intel Xeon)."]}